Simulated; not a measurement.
{"formula": "Sr2PdPt3Al4", "space_group": "P-4m2", "property": "electron–phonon coupling and superconductivity", "method": {"name": "Harmonic phonons and their coupling to the electrons by linear response in PBEsol, with spin–orbit coupling, and then the isotropic Eliashberg equations, with an assumed μ* of 0.13, the conventional value (arXiv:cond-mat/9604124), which we take at the phonons' root mean square energy", "program": "dft", "known_error": "In our tests on 11 heavy superconductors it gave 0.4 to 3.4 times the measured transition temperatures, and typically 0.8 times."}, "notes": ["The mesh of phonons stands for a supercell 12 Å wide. The electrons' smearing of 0.4 eV, with which the phonons were calculated, can hide a weak charge-density wave. For the sums over the Fermi surface, the phonons and their coupling were interpolated onto a much denser mesh.", "Spin fluctuations are left out, and if they are strong here they would lower the transition, or remove it.", "A transition temperature of zero means that none was found down to 0.1 K.", "Our own script gets the gap at 0 K, which is Δ and not 2Δ, from the isotropic transition by Mitrović's fit, the coherence length from that gap, and the penetration depth from λ and the plasma energy, as means over directions for a crystal without defects.", "It's in PBEsol since we don't run r²SCAN's linear response with spin–orbit coupling."], "caution": "Some of these results are doubtful; see the notes after them.", "structure": {"cell": {"a": 4.425, "c": 10.093}, "sites": [["Sr", "2g", 0, 0.5, 0.2445], ["Pd", "1a", 0, 0, 0], ["Pt", "1b", 0.5, 0.5, 0], ["Pt", "2g", 0, 0.5, 0.6288], ["Al", "1c", 0.5, 0.5, 0.5], ["Al", "1d", 0, 0, 0.5], ["Al", "2g", 0, 0.5, 0.8806]], "relaxed_in": "r²SCAN", "starting_structure": "a calculated one from the Alexandria database"}, "values": {"electron_phonon_coupling_lambda": 0.42, "lambda_by_the_element_that_moves": {"Sr": 0.06, "Pd": 0.05, "Pt": 0.21, "Al": 0.1}, "three_lowest_branches_share_of_lambda_percent": 38, "most_strongly_coupled_share_of_the_zone_that_gives_half_of_lambda_percent": 42, "superconducting_temperature_K": 0.22, "superconducting_temperature_at_other_mu_star_K": {"0.10": 0.48, "0.16": 0}, "superconducting_temperature_anisotropic_K": 0.24, "superconducting_temperature_by_mcmillans_formula_K": 0.28, "superconducting_temperature_by_allen_and_dynes_formula_K": 0.29, "superconducting_gap_meV": 0.034, "london_penetration_depth_nm": 57, "coherence_length_nm": 2200, "sommerfeld_coefficient_with_phonon_enhancement_mJ_per_K2_per_mol_of_formula_units": 17, "states_of_both_spins_at_fermi_level_per_eV_per_atom": 0.5, "plasma_energy_eV": 4.1, "root_mean_square_fermi_speed_1e6_m_per_s": 0.51, "coupling_weighted_logarithmic_mean_phonon_energy_meV": 9.9, "coupling_weighted_root_mean_square_phonon_energy_meV": 17, "lambda_times_mean_square_phonon_energy_meV2": 120, "phonon_energy_below_which_half_of_lambda_lies_meV": 9.3, "highest_phonon_energy_meV": 39}, "ground_state": {"method": "r²SCAN", "program": "dft", "energy_above_hull_meV_per_atom": 0, "magnetic_order": "none"}, "notes_on_the_results": {"notes": ["The values aren't for the structure given, but for the one to which it relaxes again in PBEsol without spin–orbit coupling, where its volume is 1.8% smaller.", "The anisotropic transition temperature is from equations that let the gap vary over the Fermi surface, and follow the density of states away from the Fermi level. At a quarter of that temperature, the middle 90% of the states at the Fermi level have gaps of 0.024 to 0.043 meV, a spread of 53% of their mean. With a transition under 1 K, that spread is unsure, and isn't among the values.", "With an eighth of the points on the mesh for the Fermi surface, λ comes out 1% higher, and the transition within 0.1 K. The full mesh's density of states is within 3% of the converged one. The phonons' own mesh wasn't refined. At q = (0, 0, 0.5), q = (0.5, 0, 0.5) and q = (0.5, 0.5, 0.5) in the reciprocal axes of the cell that is given, where a distortion would double the primitive cell, the phonons are merely interpolated, so an instability there could be missed."]}, "run_times": {"this_property": ["PBEsol single point, 2 runs (10 atoms): 8 s (75 k-points) and 28 s (486 k-points) on 4 vCPUs (Intel Xeon).", "PBEsol relaxation (10 atoms, 196 k-points, 6 steps): 31 s on 4 vCPUs (Intel Xeon).", "PBEsol+SOC DFPT electron–phonon coupling with its ground state, Boltzmann resistivity and Eliashberg equations (10 atoms, 216 k-points, 8-point q-mesh, 4,096-point fine k- and q-mesh): 2.9 h on 60 vCPUs (Intel Xeon).", "Together these used 171 vCPU-hours."]}}